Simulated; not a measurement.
{"formula": "Sr2LaGa11O20", "space_group": "Cm", "property": "refractive index and optical absorption", "method": {"name": "r²SCAN by independent particles, moved to HSE06's gap, without excitons, local fields, phonons or spin–orbit coupling", "program": "dft", "known_error": "In our tests on 54 crystals with direct gaps over 1.2 eV, it missed the refractive index measured below the gap by 3% on average, while Abbe numbers were about a quarter too high, and absorption near the edge was often only half the measured."}, "notes": ["r²SCAN misplaces the f levels of La, so the transitions from or to them are unreliable.", "The remaining notes are on the crystal's structure and ground state.", "The gap in r²SCAN is typically 20 to 30% too narrow, by our tests."], "values": {"refractive_index_at_long_wavelengths": 1.81, "electronic_permittivity": 3.28, "refractive_index_at_589_nm": 1.84, "refractive_index_at_589_nm_by_polarisation": {"at 9° from a": 1.82, "along b": 1.83, "nearly perpendicular to the ab plane": 1.86}, "birefringence_at_long_wavelengths": 0.033, "birefringence_at_589_nm": 0.034, "abbe_number": 43, "onset_of_direct_absorption_at_1_per_μm_eV": 4.76, "onset_above_band_gap_eV": 0.2, "onset_of_direct_absorption_at_10_per_μm_eV": 5.58, "direct_absorption_at_589_nm_per_μm": 0, "efficiency_of_an_ideal_solar_cell_0.5_μm_thick_by_direct_absorption_percent": 0.0}, "structure": {"cell": {"a": 15.292, "b": 11.657, "c": 5.089, "beta": 108.03}, "sites": [["Sr", "2a", -0.004, 0, 0.0175], ["Sr", "2a", 0.2738, 0, 0.2961], ["La", "2a", 0.5632, 0, 0.5754], ["Ga", "2a", 0.7781, 0, 0.2927], ["Ga", "4b", 0.1384, 0.1353, 0.6445], ["Ga", "4b", 0.1421, 0.2829, 0.1303], ["Ga", "4b", 0.28, 0.3675, 0.7909], ["Ga", "4b", 0.4203, 0.2861, 0.4495], ["Ga", "4b", 0.4235, 0.1372, 0.9317], ["O", "2a", 0.1935, 0, 0.7876], ["O", "2a", 0.3811, 0, 0.7705], ["O", "2a", 0.7083, 0, 0.9053], ["O", "2a", 0.8433, 0, 0.678], ["O", "4b", 0.0206, 0.1344, 0.6529], ["O", "4b", 0.0421, 0.3642, 0.9158], ["O", "4b", 0.1352, 0.1395, 0.2789], ["O", "4b", 0.1952, 0.3836, 0.4101], ["O", "4b", 0.2044, 0.2479, 0.8809], ["O", "4b", 0.3552, 0.3822, 0.1761], ["O", "4b", 0.3572, 0.2492, 0.6983], ["O", "4b", 0.4325, 0.1414, 0.3013]], "relaxed_in": "r²SCAN", "starting_structure": "a calculated one from the Materials Project"}, "ground_state": {"method": "r²SCAN", "program": "dft", "energy_above_hull_meV_per_atom": 8, "magnetic_order": "none"}, "notes_on_the_results": {"notes": ["Every transition is moved up by 1.11 eV, which makes the least direct gap 4.60 eV, as in HSE06. The band gap in HSE06 is 4.56 eV, and without phonons nothing is absorbed between the two.", "The transition across r²SCAN's least direct gap, at Γ, is weak: its Kane energy 2|p|²/m is 0.65 eV, as a mean over polarisations. The first transition at that point whose mean Kane energy is 1 eV or more lies 0.18 eV higher.", "Some polarisation reaches 1 per μm at 4.66 eV, and at 5.00 eV all of them do, a spread of 0.34 eV. The first polarisation lies along b and the last nearly perpendicular to the ab plane, 90° apart.", "Up to 12 eV, the mean ε₂, smoothed by 0.1 eV, has a peak of 3.2 at 10.6 eV.", "The onsets share the error of HSE06's gap. In our tests on crystals other than halides to which it gave 4 to 6 eV, HSE06 missed 14 measured band gaps by 0.4 eV on average, nearly always too narrow, and 28 edges of absorption by as much, either way."]}, "run_times": {"this_property": ["HSE06 single point with band energies (34 atoms, 18 k-points, bands at 4 k-points): 45 s on 16 vCPUs (AMD EPYC).", "r²SCAN single point with independent-particle optics (34 atoms, 40 k-points, 20-point k-mesh for the optics, 265 bands, k·p interpolation between the k-points): 60 s on 16 vCPUs (AMD EPYC).", "r²SCAN single point with independent-particle optics (34 atoms, 40 k-points, 1 k-point for the optics, 74 empty bands): 27 s on 16 vCPUs (AMD EPYC).", "Together these used 35 vCPU-minutes."]}}